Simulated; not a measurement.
{"material": "amorphous SiO₂/largely crystalline HfO₂ with an oxide layer of 75% Na and 25% Li", "family": "dipole layers between amorphous silica and largely crystalline hafnia", "design": {"dopant": "Li", "codopant": "Na", "share": 75}, "added_cations_1e14_per_cm2": {"Li": 1.81, "Na": 5.44}, "method": "Learned potentials made this structure. NEP89 quenched the two films, and PET-MAD relaxed them, and then, with every mass set to 25 u, melted the middle of the stack at 5000 K, held it at 3200 K for 4.5 ps, cooled it to 1400 K in 9 ps and then to 100 K, and relaxed it. r²SCAN at 500 eV (PAW, Γ point, dipole correction) then relaxed it for up to 12 steps, towards 0.12 eV/Å. Atoms tagged 0 stayed where the potentials put them, and those tagged 2 moved as one body. The undoped stacks' and crystalline oxides' values were calculated beforehand in the DFT code, with the same PAW files. A threshold shift is the vacuum step of a blank, which is the same stack with a layer of HfO₂, less this stack's.", "check_against_measurements": "This method missed its check: for six elements, differences between mean shifts were 0.32 V off, where 0.25 was allowed and predicting no change gives 0.44. That supports a large change's direction, and not its size. The other quantities are unchecked. No measured shift was compared for Li. No measured shift was compared for Na.", "limits": "There is no silicon channel, gate metal or fixed charge, and the layer was put at the interface by hand. The potentials have no explicit long-range electrostatics. PET-MAD's energies favour large dipoles more than r²SCAN's do, so it probably exaggerates differences between layers. The slab's free faces can set its gap. The melt's height is fixed by an assumed volume for each oxide, which the added thickness mostly repeats.", "note": "This is one small glass. Its step scatters from glass to glass by 0.6 to 1.2 V, depending on the layer, so only the mean of many is a prediction. A state's shares are as the DFT code divides it among the atoms, and another division would give other shares.", "zero_of_the_shifts": "The blank only adds HfO₂ to HfO₂, which should shift nothing, yet its vacuum step lies 0.26 ± 0.05 V from that of the stack with no layer, for an unknown cause. So the zero of these shifts is unsure by about that much, and those from the blank were mostly more negative than the measured ones.", "threshold_shift_of_all_cells_V": {"mean": -1.454, "standard_error": 0.088, "cells": 125, "mean_from_the_stack_with_no_layer": -1.189}, "r2SCAN": {"vacuum_step_hafnia_less_silica_eV": -0.779, "slab_gap_eV": 4.243, "highest_filled_state_shares": {"Si": 0.05, "O": 0.94, "Hf": 0.0, "Na": 0.01, "Li": 0.0}, "lowest_empty_state_shares": {"Si": 0.06, "O": 0.47, "Hf": 0.4, "Na": 0.06, "Li": 0.01}, "threshold_shift_V": -0.613, "largest_force_left_eV_per_angstrom": 0.048, "dopants": {"Li": {"effective_coordination_number": 3.11, "oxygen_bond_angstrom": 2.067, "share_of_its_oxygens_on_Si": 0.75, "share_of_its_oxygens_on_Hf": 0.38}, "Na": {"effective_coordination_number": 3.31, "oxygen_bond_angstrom": 2.33, "share_of_its_oxygens_on_Si": 0.75, "share_of_its_oxygens_on_Hf": 0.38}}, "Si_O_Si_bridges": 43, "oxygens_on_one_Si": 10, "O_O_bonds": 0}, "structure_from_the_learned_potentials": {"cell_angstrom": [10.5, 10.5, 28.0], "elements": "Si O O O O O O O O O Si Si O Si O O O O O Si O O Si Si Si O O Si O O O O O Si Si Si Si O O O Si O Si O O Si O Si O O O O O O O Si Si O O Si O Si Si O O Si O O O O O Si Hf Hf O Hf Hf O O O Hf O Hf O O O O O O O O O O O Hf Hf O O O O O O O O O O O Hf O O O Hf O Hf Hf O Hf O O Hf O Hf Hf O O Hf O O Hf O O Hf Hf O Hf O O O Hf O Hf O O Hf Na Li Na O Na Na Li O O O Na Na", "tags": "010010000000111110100001100110100011110101010110101010110010011000011110111212122212222222211122112221121221121212111212122211122111212111121221111111111111", "positions_angstrom": [[1.001, 0.464, 6.301], [9.301, 9.407, 12.176], [0.733, 9.462, 5.674], [10.414, 1.648, 5.96], [4.828, 3.691, 11.51], [9.079, 9.995, 8.638], [3.467, 5.588, 7.513], [7.79, 6.24, 5.313], [2.524, 7.428, 5.688], [0.857, 7.606, 7.626], [3.625, 1.691, 6.765], [9.263, 5.832, 5.896], [10.007, 4.846, 11.732], [1.668, 1.178, 14.332], [1.457, 0.363, 12.814], [6.599, 2.166, 12.897], [7.279, 4.594, 12.038], [1.061, 4.887, 7.863], [3.007, 0.651, 15.147], [0.24, 6.236, 8.256], [2.949, 3.075, 7.252], [9.174, 3.035, 7.993], [0.988, 7.881, 6.024], [8.484, 5.304, 11.203], [3.744, 2.822, 10.581], [4.939, 6.402, 5.365], [7.831, 2.153, 5.935], [8.794, 6.395, 15.176], [0.35, 6.404, 9.85], [4.55, 7.909, 7.445], [4.808, 1.73, 10.09], [6.599, 3.22, 7.993], [0.977, 0.293, 7.907], [2.572, 4.368, 8.126], [6.508, 3.174, 11.701], [0.086, 0.047, 9.256], [0.72, 5.971, 11.408], [7.104, 9.12, 10.491], [10.41, 6.859, 5.303], [5.05, 8.0, 12.184], [3.802, 6.824, 6.48], [7.363, 2.62, 10.35], [9.294, 2.764, 6.369], [8.282, 4.841, 9.644], [5.089, 1.95, 6.097], [5.601, 8.447, 10.79], [3.156, 4.012, 9.603], [7.906, 3.385, 8.97], [8.788, 7.521, 14.027], [3.947, 0.714, 7.998], [1.283, 9.926, 10.3], [9.305, 6.053, 7.52], [10.428, 1.301, 10.37], [6.349, 5.993, 7.475], [2.238, 5.616, 11.66], [1.285, 0.815, 11.271], [7.565, 9.588, 8.969], [6.233, 4.165, 5.538], [0.374, 7.258, 12.376], [6.339, 5.727, 5.868], [6.504, 0.295, 8.743], [4.953, 0.4, 9.202], [9.321, 7.896, 12.501], [2.498, 0.951, 5.853], [7.126, 8.416, 7.95], [6.422, 2.822, 6.406], [9.533, 4.225, 5.644], [8.435, 6.89, 11.488], [5.557, 7.133, 9.752], [2.443, 1.976, 11.056], [4.585, 9.581, 10.076], [5.906, 7.376, 8.18], [1.813, 3.068, 18.613], [8.766, 2.886, 18.536], [8.669, 9.537, 17.034], [8.772, 7.098, 22.268], [5.238, 8.108, 18.525], [1.768, 8.352, 20.684], [3.579, 9.532, 18.958], [1.771, 0.378, 20.878], [3.52, 9.765, 21.167], [5.27, 8.353, 20.686], [6.951, 5.528, 17.296], [0.024, 5.948, 22.691], [3.52, 3.142, 22.639], [8.771, 5.626, 20.882], [0.021, 8.388, 22.64], [5.269, 3.102, 20.682], [7.016, 3.14, 22.638], [7.02, 8.391, 22.643], [3.522, 0.702, 22.692], [1.643, 6.893, 16.907], [3.575, 4.219, 19.023], [7.4, 5.556, 15.199], [3.521, 4.513, 21.167], [0.021, 9.763, 21.17], [10.24, 5.619, 15.196], [7.072, 6.989, 18.738], [0.021, 3.14, 22.636], [7.02, 0.701, 22.697], [1.771, 3.103, 20.682], [7.014, 9.507, 19.055], [0.039, 4.254, 19.059], [3.521, 5.951, 22.694], [3.483, 7.029, 18.613], [8.77, 8.353, 20.686], [5.272, 0.377, 20.878], [10.339, 0.245, 17.09], [5.335, 6.781, 16.914], [5.27, 5.627, 20.879], [3.382, 5.876, 15.078], [7.02, 9.763, 21.172], [0.377, 0.759, 15.257], [1.772, 7.098, 22.266], [5.238, 2.91, 18.491], [5.286, 4.243, 16.956], [7.003, 0.319, 17.496], [8.77, 0.376, 20.883], [6.945, 4.237, 18.978], [5.271, 1.848, 22.266], [10.47, 7.001, 18.782], [8.77, 1.849, 22.267], [5.27, 7.098, 22.268], [7.019, 5.952, 22.692], [8.802, 6.911, 16.776], [3.655, 0.201, 17.004], [5.336, 9.496, 16.995], [0.021, 0.701, 22.693], [1.772, 1.85, 22.265], [1.754, 4.321, 17.065], [10.445, 9.538, 18.982], [1.767, 8.236, 18.51], [7.019, 4.514, 21.167], [5.441, 1.516, 16.872], [0.022, 4.514, 21.166], [0.205, 1.811, 18.324], [8.785, 4.356, 17.211], [6.98, 1.743, 18.916], [8.778, 8.167, 18.56], [1.773, 5.628, 20.876], [0.069, 5.548, 17.36], [3.517, 8.392, 22.637], [8.77, 3.102, 20.684], [3.526, 5.653, 16.986], [2.988, 4.346, 13.5], [1.583, 6.522, 15.016], [5.375, 6.968, 14.346], [3.326, 1.768, 18.235], [2.545, 8.536, 11.945], [10.223, 3.674, 14.012], [3.992, 5.657, 10.898], [1.751, 9.772, 17.143], [8.582, 1.539, 16.967], [1.675, 2.714, 13.976], [6.208, 2.94, 15.032], [7.878, 0.473, 12.127]]}, "structure_after_r2SCAN": {"cell_angstrom": [10.5, 10.5, 28.0], "elements": "Si O O O O O O O O O Si Si O Si O O O O O Si O O Si Si Si O O Si O O O O O Si Si Si Si O O O Si O Si O O Si O Si O O O O O O O Si Si O O Si O Si Si O O Si O O O O O Si Hf Hf O Hf Hf O O O Hf O Hf O O O O O O O O O O O Hf Hf O O O O O O O O O O O Hf O O O Hf O Hf Hf O Hf O O Hf O Hf Hf O O Hf O O Hf O O Hf Hf O Hf O O O Hf O Hf O O Hf Na Li Na O Na Na Li O O O Na Na", "tags": "010010000000111110100001100110100011110101010110101010110010011000011110111212122212222222211122112221121221121212111212122211122111212111121221111111111111", "positions_angstrom": [[1.001, 0.464, 6.301], [9.422, 9.481, 11.502], [0.733, 9.462, 5.674], [10.414, 1.648, 5.96], [4.871, 3.715, 11.495], [9.079, 9.995, 8.638], [3.467, 5.588, 7.513], [7.79, 6.24, 5.313], [2.524, 7.428, 5.688], [0.857, 7.606, 7.626], [3.625, 1.691, 6.765], [9.263, 5.832, 5.896], [9.978, 4.918, 11.667], [1.272, 1.538, 13.998], [1.254, 0.49, 12.68], [6.642, 2.195, 12.876], [7.309, 4.617, 12.006], [1.061, 4.887, 7.863], [2.611, 1.182, 14.859], [0.24, 6.236, 8.256], [2.949, 3.075, 7.252], [9.174, 3.035, 7.993], [0.988, 7.881, 6.024], [8.469, 5.345, 11.129], [3.792, 2.863, 10.552], [4.939, 6.402, 5.365], [7.831, 2.153, 5.935], [8.402, 6.88, 14.748], [0.285, 6.484, 9.826], [4.55, 7.909, 7.445], [4.861, 1.782, 10.052], [6.599, 3.22, 7.993], [0.977, 0.293, 7.907], [2.572, 4.368, 8.126], [6.534, 3.196, 11.676], [0.069, 0.037, 9.245], [0.674, 6.044, 11.362], [7.024, 9.125, 10.481], [10.41, 6.859, 5.303], [4.859, 8.031, 12.085], [3.802, 6.824, 6.48], [7.407, 2.618, 10.352], [9.294, 2.764, 6.369], [8.237, 4.861, 9.592], [5.089, 1.95, 6.097], [5.516, 8.482, 10.74], [3.182, 4.05, 9.598], [7.906, 3.385, 8.97], [8.585, 8.074, 13.661], [3.947, 0.714, 7.998], [1.332, 9.997, 10.241], [9.305, 6.053, 7.52], [10.449, 1.392, 10.228], [6.349, 5.993, 7.475], [2.211, 5.764, 11.548], [1.275, 0.918, 11.136], [7.565, 9.588, 8.969], [6.233, 4.165, 5.538], [0.294, 7.343, 12.322], [6.339, 5.727, 5.868], [6.504, 0.295, 8.743], [4.96, 0.431, 9.19], [9.281, 8.077, 12.155], [2.498, 0.951, 5.853], [7.126, 8.416, 7.95], [6.422, 2.822, 6.406], [9.533, 4.225, 5.644], [8.393, 6.938, 11.323], [5.516, 7.141, 9.739], [2.506, 1.992, 10.991], [4.532, 9.622, 10.035], [5.906, 7.376, 8.18], [1.353, 3.496, 18.151], [8.307, 3.329, 18.067], [8.211, 9.967, 16.572], [8.312, 7.548, 21.794], [4.795, 8.536, 18.075], [1.309, 8.803, 20.21], [3.133, 9.976, 18.512], [1.312, 0.828, 20.405], [3.061, 10.215, 20.694], [4.811, 8.803, 20.212], [6.501, 5.965, 16.834], [-0.436, 6.399, 22.218], [3.061, 3.592, 22.165], [8.312, 6.076, 20.408], [-0.439, 8.838, 22.167], [4.81, 3.552, 20.209], [6.557, 3.591, 22.164], [6.561, 8.841, 22.17], [3.063, 1.152, 22.218], [1.189, 7.308, 16.452], [3.116, 4.688, 18.526], [6.955, 6.152, 14.739], [3.062, 4.963, 20.694], [-0.439, 10.213, 20.696], [9.774, 5.989, 14.765], [6.636, 7.422, 18.264], [-0.438, 3.59, 22.163], [6.56, 1.151, 22.223], [1.312, 3.553, 20.209], [6.561, 9.94, 18.593], [-0.423, 4.698, 18.581], [3.062, 6.401, 22.221], [3.016, 7.49, 18.174], [8.31, 8.803, 20.212], [4.813, 0.827, 20.404], [9.879, 0.667, 16.675], [4.863, 7.189, 16.504], [4.81, 6.077, 20.405], [2.941, 6.275, 14.682], [6.561, 10.214, 20.698], [-0.085, 1.194, 14.849], [1.313, 7.548, 21.792], [4.789, 3.354, 18.037], [4.875, 4.649, 16.474], [6.555, 0.75, 17.049], [8.31, 0.827, 20.409], [6.498, 4.682, 18.512], [4.812, 2.298, 21.792], [10.025, 7.44, 18.345], [8.311, 2.299, 21.794], [4.811, 7.548, 21.794], [6.56, 6.402, 22.218], [8.422, 7.361, 16.346], [3.224, 0.627, 16.662], [4.894, 9.91, 16.55], [-0.438, 1.151, 22.219], [1.312, 2.3, 21.792], [1.286, 4.72, 16.581], [9.979, 9.986, 18.52], [1.297, 8.657, 18.051], [6.56, 4.964, 20.694], [4.974, 1.935, 16.472], [-0.438, 4.964, 20.693], [-0.253, 2.253, 17.867], [8.316, 4.776, 16.717], [6.539, 2.181, 18.464], [8.33, 8.603, 18.105], [1.314, 6.078, 20.402], [-0.377, 5.984, 16.904], [3.057, 8.842, 22.164], [8.31, 3.552, 20.21], [3.043, 6.083, 16.585], [2.702, 4.517, 13.39], [1.124, 6.891, 14.47], [4.964, 7.314, 14.158], [2.884, 2.214, 17.86], [2.469, 8.586, 11.795], [9.709, 3.824, 13.934], [4.001, 5.848, 10.902], [1.294, 10.197, 16.709], [8.125, 1.978, 16.504], [1.195, 3.016, 13.465], [5.856, 3.206, 14.74], [8.061, 0.583, 12.105]]}, "run_times": ["melt and quench of 2 cells with the learned potential PET-MAD, 64 runs (156 atoms): 2,071 to 7,393 s each on 4 vCPUs (AMD EPYC, Intel Xeon).", "r²SCAN relaxation, 126 runs (156 atoms): 105 to 1,042 s each on 16 vCPUs (AMD EPYC, Intel Xeon).", "HSE06 single point, 4 runs (156 atoms): 309 to 415 s each on 16 vCPUs (AMD EPYC)."]}